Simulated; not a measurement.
{"step": "Mo((CH3)3CN)2(N(CH3)2)2* → Mo((CH3)3CN)(N(CH3)2)2* + (CH3)3CN*", "covered_by": "Si*, 26 in the cell, or 15.7 a nm²", "face": "tetragonal MoSi₂(112)", "about": "Part of a network of reactions for the thermal atomic layer deposition of MoSi2 on itself. The slab was cut from the crystal at rev-vdW-DF2's lattice (a = 3.215, c = 7.867 Å), and is 8.3 Å thick, with its lowest 57% of atoms held and Si outermost. In rev-vdW-DF2 it had the lowest surface energy of 19 endings of 9 low-index faces that aren't polar, each in its smallest cell, at chemical potentials midway between those of the film's equilibria with its two neighbouring solids. In rev-vdW-DF2's tests of this slab with Cl, CO and an adatom, a finer k-mesh than the energies' moved an energy of adsorption by up to 0.02 eV (1.8%), a wider cell (where the site was the same) by 0.03 eV (2.3%), and more held layers by 0.09 eV (7.4%), where the percentages are of those energies' mean size. Its outer atoms shift off their symmetric places, in patterns that lie within 0.02 eV a cell of one another. The film is taken to be this form of the crystal, though it may grow in another, or be amorphous.", "method": "Plane-wave PAW DFT in our DFT code. rev-vdW-DF2 made the structures and vibrations, from starts that learned potentials proposed, and r²SCAN+rVV10, optB88-vdW and RPBE are single points on those structures. optB88-vdW is close kin to rev-vdW-DF2, so their agreement shows little. RPBE has no dispersion, so it binds large fragments too weakly, to the slab and to each other. A star marks what is adsorbed. Energies are electronic, with no zero-point energy unless they say so. PET-MAD ran with D3 dispersion. The slab is Mo32Si80, with its lowest 64 atoms held, in a cell of 1.65 nm² by 30 Å, with a dipole correction. Its k-mesh is 2×2 shifted for structures and 2×2 shifted for energies, which are extrapolated from a Gaussian smearing of 0.2 eV. Each energy had a search for lower electronic states. rev-vdW-DF2's also tested for a magnet, and the other methods have spin only where it found one. In a bond or a structure the slab's atoms are marked (s) and the layer's (l), and z is from the slab's highest atom under the layer alone. Atoms count as bonded within 1.22 times the sum of their covalent radii plus 0.1 Å, and hollows of different stacking aren't told apart. Wavenumbers are with the slab held still, so by the reduced mass the stretch of a bond to one of its atoms is too low, by up to about half where that atom is much the lighter. The layer is held still too, so the stretch of a heavy atom's bond to one of its light atoms can be several times too low. The layer serves as the surface. Its atoms stay near their places in the lowest arrangement found in which all touch the slab, and none of the slab's moves by over about 1.8 Å. Each energy is taken against that layer alone. Whatever the equation names is added to the whole layer. Whether such a layer would form, or last at a process's temperature, isn't tested here. Each reactant and product is at its lowest found, in a cell of its own with the whole layer.", "the_layer_alone_in_rev-vdW-DF2": {"copies_by_their_bonds": {"Si to 1 Si": 10, "Si to 1 Mo and 2 Si": 4, "Si to 1 Mo and 3 Si": 4, "Si to 1 Mo and 4 Si": 2, "Si to 2 Si": 2, "Si to 1 Mo and 1 Si": 2, "Si to 4 Si": 1, "Si to 3 Si": 1}, "contacts_of_bonding_length_between_copies": {"Si–Si": 41}, "it_rebuilds_the_face": "It moves atoms of the slab by up to about 1.4 Å."}, "search": "The learned potential PET-MAD began 18 scans and 40 guesses with the bonds half made, and refined the lowest. DFT tried 3 of its lowest paths, and a lower one may exist. Moves between sites are taken to be faster than the step.", "known_errors": ["Against 15 barriers of small molecules on Ru, Rh, Ir and NiAl, derived from measurements (three are those of functionals that match molecular beams, one of them RPBE), the mean absolute error was 0.41 eV (46% of the mean size) in rev-vdW-DF2, 0.50 (55%) in r²SCAN+rVV10, 0.35 (39%) in optB88-vdW and 0.16 (18%) in RPBE. On average rev-vdW-DF2 put the 7 from the gas 0.56 eV (77%) too low, the 5 splittings on the surface 0.29 eV (31%) too low and the 3 recombinations 0.28 eV (22%) too high. In rev-vdW-DF2, 29 differences between them of over 0.2 eV (0.87 on average) were 58% off, and 86% had the right sign. So rev-vdW-DF2 missed our pass mark (0.2 eV and 25%, with differences under 50% off and 85% right in sign). RPBE met it. Trends between faces are barely tested. No measured case had a halogen, a precursor or a large ligand, or was on Mo or a silicide.", "In all 26 whole reactions that were checked against tabulated enthalpies (of metal halides, carbonyls and RuO₄), all four methods put the way from the gaseous precursor to the film too far uphill, by a mean 1.6 to 1.9 eV a molecule (47% to 57% of the mean size). Their spread doesn't show this error, and how it's shared among the steps is unknown.", "That check is of clean faces. Among spectators only two values were checked, water's binding among O on Ru and CO's barrier to burning among O on Rh (with 0.44 of a layer, against the measured 0.5), and the mean absolute error was 0.18 eV (20% of the mean size) in rev-vdW-DF2, 0.33 (37%) in r²SCAN+rVV10, 0.18 (21%) in optB88-vdW and 0.27 (30%) in RPBE. These are too few for a pass.", "A lower arrangement may exist. A fragment that is no step's reactant has seldom had such a start.", "Of 161 random states and tops on covered faces, a search twice as long from another seed found one lower by over 0.1 eV for 29 (18%), by 1.12 eV at most, and only a higher one for 25. It found one for 1 of the 2 that had none.", "In 14 random cases with no spin in the narrower cells, VASP's r²SCAN+rVV10 gave the saddles' heights over their two ends within 0.008 eV of this program's on average (1.0% of their mean size), and 0.04 eV at worst."], "outcome": "On the lowest proposed path DFT couldn't converge this step's saddle, so the barrier is only an estimate, which may be too high or too low. The top is no stationary point: DFT relaxed it with its reacting coordinates held where PET-MAD's path was highest, and with springs on any other bond within the adsorbate that was about to part. ", "in_rev-vdW-DF2": {"apart": {"Mo((CH3)3CN)2(N(CH3)2)2*": "Mo to 2 Si; N to 1 Si (×2)"}, "at_the_top": {"bonds_to_the_slab_Å": {"Mo1–Si(l)": [2.46, 2.73], "N29–Si(l)": [1.71], "N43–Si(l)": [1.89]}, "own_bonds_Å": {"C2–C6": 1.54, "C6–C7": 1.54, "C6–C11": 1.54, "Mo1–N15": 1.72, "C6–N15": 1.45, "C16–C20": 1.54, "C20–C21": 1.54, "C20–C25": 1.53, "C20–N29": 1.48, "Mo1–N34": 2.02, "C30–N34": 1.45, "N34–C35": 1.45, "Mo1–N43": 2.27, "C39–N43": 1.49, "N43–C44": 1.49}, "bader_charge_e": -1.22, "bader_charges_e": {"Mo1": 1.5, "C2": 0.02, "C6": 0.38, "C7": 0.02, "C11": 0.03, "N15": -0.97, "C16": 0.02, "C20": 0.38, "C21": 0.02, "C25": 0.01, "N29": -1.48, "C30": 0.33, "N34": -1.07, "C35": 0.35, "C39": 0.29, "N43": -1.31, "C44": 0.28}, "work_function_eV": {"the_layer_alone": 4.7, "with_it": 3.54}}}, "notes": ["Mo((CH3)3CN)2(N(CH3)2)2* is bound differently on the clean face (Mo to 1 Mo and 2 Si; N to 1 Si (×2)), so the two faces' values are of unlike states.", "Mo((CH3)3CN)2(N(CH3)2)2* is taken as it lands from the gas, with no full bond from its Mo to the slab. A form with one may be much lower, and may be the one in which it lands on another face.", "The clean face's top is no saddle."], "doubts": ["Some of these results are doubtful; see the notes after them."], "notes_on_the_results": {"doubts": ["The top moves distant atoms of the slab or the layer by up to 1.13 Å, so its energy may include a change of the face itself.", "The layer itself may not last. In rev-vdW-DF2 a structure of it in which a copy rose out of contact with the slab lay 0.45 eV lower, and was set aside."]}, "run_times": ["a search for a fragment's layers with the learned potential PET-MAD (151 atoms): 5,990 s on 16 vCPUs (AMD EPYC).", "anneals by molecular dynamics, and relaxations with a learned potential, and not DFT, 2 runs (138 to 140 atoms): 32 to 97 s each on one shared H100.", "relaxations with a learned potential, and not DFT, 2 runs (138 to 140 atoms): 2 s each on one shared H100.", "rev-vdW-DF2 relaxation of a slab in our DFT code, 12 runs (138 to 140 atoms): 125 to 1,508 s each on 16 vCPUs (AMD EPYC, Intel Xeon).", "rev-vdW-DF2 single point on a slab in our DFT code, with a search for lower electronic states, 4 runs (138 to 185 atoms): 54 to 513 s each on 16 vCPUs (AMD EPYC, Intel Xeon).", "a search for a fragment's poses with the learned potential PET-MAD (185 atoms): 4,360 s on 16 vCPUs (AMD EPYC).", "a search for a step's saddles with the learned potential PET-MAD (185 atoms): 3,692 s on 16 vCPUs (Intel Xeon).", "rev-vdW-DF2 search for a saddle and its ends in our DFT code, with the learned potential PET-MAD choosing the steps (185 atoms): 8,016 s on 16 vCPUs (Intel Xeon).", "r²SCAN+rVV10 single point on a slab in our DFT code, with a search for lower electronic states, 2 runs (138 to 185 atoms): 135 to 442 s each on 16 vCPUs (AMD EPYC, Intel Xeon).", "optB88-vdW single point on a slab in our DFT code, with a search for lower electronic states, 2 runs (138 to 185 atoms): 93 to 101 s each on 16 vCPUs (AMD EPYC).", "RPBE single point on a slab in our DFT code, with a search for lower electronic states, 2 runs (138 to 185 atoms): 82 to 139 s each on 16 vCPUs (Intel Xeon).", "rev-vdW-DF2 force constants of an adsorbate by finite differences in our DFT code, 8 runs (185 atoms): 1,087 to 3,580 s each on 16 vCPUs (AMD EPYC, Intel Xeon)."]}